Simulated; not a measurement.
{"title": "Selective deposition: RuO₄ [ruthenium tetroxide] on a layer of the inhibitor MeSO₃H [methanesulfonic acid] on bare TiN(100)", "layer": {"each_molecule_binds_by": "MeSO₃H → CH₃SO₃* + ½ H₂", "molecules_in_the_full_cell": 10, "molecules_per_nm2": 5.6, "note": "The layer is taken as given here, whether or not it would form and last at a process's temperature."}, "notation": "A star marks what is bound to the surface, and an inhibitor's group is written as its formula in square brackets.", "series": [{"series": "Selective deposition: RuO₄ [ruthenium tetroxide] on a layer of MeSO₃H [methanesulfonic acid] on each surface", "what_changes": "the surface"}, {"series": "Selective deposition: each precursor on a layer of MeSO₃H [methanesulfonic acid] on bare TiN(100)", "what_changes": "the precursor"}, {"series": "Selective deposition: RuO₄ [ruthenium tetroxide] on a layer of each inhibitor on bare TiN(100)", "what_changes": "the inhibitor"}], "method": {"slab": "The slab was cut from the bulk crystal, with 4 atomic layers. The lowest 2 are held at the bulk's places. Its pattern was then repeated in a wider cell. Learned potentials proposed the layer's packing. For this record DFT relaxed all but the 80 held atoms of the slab's 240 (Ti₈₀C₁₀H₃₀N₈₀S₁₀O₃₀), in a periodic cell of 13.36 by 13.36 Å at 90° (1.78 nm²) that is 27.5 Å high. Those atoms and that height are the full layer's.", "dft": "Plane-wave PAW DFT, with a cutoff of 540 eV (around which the plane waves fade out), a 2×2 mesh of k-points shifted from Γ by 0.5 and 0.5 of a step, Gaussian smearing of 0.2 eV and a dipole correction. Each gas is one molecule in a box, at the same cutoff. Structures were converged on r²SCAN+rVV10's own forces, to 0.05 eV/Å, or at worst 0.1, unless a doubt says otherwise, by our optimiser, in which a learned potential only chooses the next point. Each energy is then a single point with a search for lower electronic states, magnetic ones included. The values in optB88-vdW and rev-vdW-DF2 are such single points on r²SCAN+rVV10's structures, and not those methods' own minima or saddles.", "search": "The structures were proposed by the potential PET-MAD (PET-MAD-S 1.6, learned from r²SCAN without spin), with D3(BJ) added. For binding, the whole precursor was dropped on the layer from up to 22 starts, and the lowest were briefly annealed with the layer. A reaction's own start counts as bound too, unless the potential's way in to it has a hump that would hinder it. A lower start behind such a hump is noted, or listed as a reaction if it binds by over 1.8 eV. Each search's energies count from the lowest, in DFT, of a few forms of the layer alone, among them any lower one that it had itself made. These reactions were searched, unless a note says otherwise: the sort that is fastest on the clean face and up to two others, at the roomiest places that the layer leaves, and the likeliest of a few sorts of attack on the inhibitor. For each, the precursor was lowered into the layer from up to 22 starts, held with its bonds half made, and annealed. The lowest structures were climbed to saddles, or scanned along those bonds. Where the top was low, the precursor was also drawn back out by stages, to look for a higher point on its way in. DFT then converged the best path's top and its products, but didn't follow the path between them. A saddle has a negative curvature in DFT along the reacting bonds, and may have soft unstable motions besides. Where none was reached, the top is a structure that springs held, without the springs' energy, which can lie above or below the true saddle. Where the way in has a top too, the values are for the one whose free energy at 500 K is estimated to be higher, and each rate takes whichever is higher by its own method and temperature. A second learned potential also annealed some of the best structures, and its structure is used where DFT found that clearly lower. A lower pose or path, or another reaction altogether, may exist.", "warnings": "The optimiser's points go through the program's interface for dynamics, which can warn of a trajectory's energy whenever the search jumps to an unrelated structure. A real change of electronic state at a given structure shows against its single point, and is then listed as a doubt.", "states": "All of these are r²SCAN+rVV10's, unless a key names another method. An atom's number is its place in the cell, and a bonded neighbour is any atom within about 1.3 times the sum of the covalent radii, which at a saddle can be a mere contact. Energies count from the surface before the step, with any arriving gas far away. Atoms' moments are Hirshfeld's. The dipole is the whole cell's, and is positive where its positive end is on top. The room above a site is the mean distance to the inhibitors' nearest heavy atom from points 1.5, 3 and 4.5 Å above it, each counted up to 6 Å. Positions are those of the precursor and the atoms that hold it, with the vacuum along +z.", "rates": "Rates are by transition-state theory, from each named method's energies on r²SCAN+rVV10's structures, with a value for each temperature. The spread is the range of the methods' logarithms. rev-vdW-DF2 and optB88-vdW are close kin, so their agreement shows little. Gases are ideal, with their translation, rigid rotation, symmetry number and spin. Vibrations from the clean face are r²SCAN+rVV10's harmonic ones for the same sort of state without the inhibitor, so they leave out any entropy that crowding takes. Estimated vibrations come from a rule of ours, which turns a gas's rigid motions into soft vibrations and is fitted to calculated ones, so their prefactors are only typical ones. On 919 calculated states, most of them outside that fit, it misses the free energy's thermal part by 12% on average (about 13-fold in a rate at 280 °C), and by far more with bulky ligands, so it's shifted to match a like calculated state where there is one. Every site is taken to cover 0.2 nm², to match the calculated one, to ignore its neighbours and to trap each molecule that strikes it while it's empty. Desorption follows from that by detailed balance. “At once” marks a constant over kT/h, about 10¹³ s⁻¹, where this theory fails and no spread is given. A reaction's rate is how fast an unreacted site is converted for good, if that were its only reaction. A product can fall back until its by-product leaves, or until a further step uses it up, which is assumed to take a second. Only the time that a site spends unreacted is counted, so a rate can exceed that step's. The rate includes the wait for a molecule, so it can't exceed the collisions, and methods that all reach that limit may still differ on the barrier. Tunnelling, other conformers and a weakly bound molecule's free gliding are left out, so the spread isn't the whole error. These are single steps on an ideal face, and not rates of growth."}, "known_errors": ["This method's transition states missed our check against measurements: r²SCAN+rVV10 put 18 of 19, mostly of small molecules on silicon and metals, lower against the gas than experiments do, and was off by 0.38 eV on average (76% of their mean size, or 3.7 decades in a rate at 250 °C), and rev-vdW-DF2 by 0.30 eV (59%). A second check judged r²SCAN+rVV10's mean errors by pass marks that we fixed beforehand. Its measurements are mostly of small molecules, and its desorptions mostly of weakly bound ones, near 200 K. The 55 free-energy barriers to desorption from metals were 22% off, mostly too high, which passes, but is no better than guessing one value for all (rev-vdW-DF2 was 30% off, mostly too low, and misses). Without Au and Ag r²SCAN+rVV10's error is 32%, which would miss. The 31 on bare oxides and graphite were 18% off, which passes (rev-vdW-DF2 was 29% off, and misses). The 20 prefactors of desorption were 1.5 decades off, mostly too high, which only just passes, but is no better than guessing one value for all. The 16 free-energy barriers to a first reaction on metals were 26% off, mostly too low, which misses (rev-vdW-DF2 was 26% off, mostly too low, and misses). The 14 free-energy barriers to a layer's decomposition on metals were 51% off, mostly too high, which misses, and is no better than guessing one value for all (rev-vdW-DF2 was 50% off, and misses). The worst was four times too high, in a perfect layer that left its fragments no free site, and 3 more layers gave no value. The 10 chances that a precursor reacts at a collision were 4.2 decades off, too high in 8, which misses, and is no better than guessing one value for all (rev-vdW-DF2 was 4.0 decades off, too high in 8, and misses). About half of those references are our estimates from the dose that saturates a face, whereas the calculation is for its best site. The 12 chances that H₂ or CH₄ reacts at a collision with a metal were 1.6 decades off, too high in 12, which passes (rev-vdW-DF2 was 1.0 decades off, too high in 10, and passes). The 43 full layers' densities were 27% off, which misses. On metals the outcome was right for 42 of 43 molecules that react on heating, and 18 of 27 that leave whole, which misses. Another 5 of its slowest cases hadn't ended. No rate was checked for a precursor of Mo, Ru or Hf, on a native oxide, or for any precursor on a layer.", "The layer is one packing in a small periodic cell, on an ideal slab, and a missing molecule repeats in every cell. A real layer has a range of gaps, and boundaries and dirt, and can spread aside to make room. A co-reactant can also change it, as by hydrolysing a silane's remaining ligands. So these numbers don't say whether a real film grows. No barrier in a layer has been checked against a measurement.", "Forty cases on layers were searched again, from another seed and with twice the effort. In r²SCAN+rVV10, 76 bound states moved by 0.06 eV on average (5% of the binding), and three were lower by 0.2 to 0.9 eV. 126 reactions' tops moved by 0.15 eV (13% of their mean distance from the gas's level): 12 were lower by 0.2 to 1.3 eV, and 14 higher by 0.2 to 1.0. So the fastest rate at 250 °C moved over a hundredfold on 17 of 75 faces. Both searches share their potentials and their rules for sites, and can miss the same path.", "Outside the rates, energies are electronic ones, extrapolated to no smearing, with no zero-point, thermal or entropy terms and no spin–orbit coupling. They hold for this slab and coverage, and the slab's size wasn't varied for this case.", "These are calculated steps on ideal slabs, and no forecast of whether or where a film grows, even where the methods agree. A rule that we built on such steps called 22 of 50 published cases of selective deposition rightly (44%), where always saying “no selectivity” gets 25."], "on_the_full_layer": {"the_layer_alone": {"room_above_the_roomiest_site_Å": 1.2, "work_function_eV": 4.0, "dipole_e_Å": -1.51}, "binding": {"doubts": ["Some of these results are doubtful; see the notes after them."], "value": {"quantity": "adsorption energy of the whole precursor, which is negative where it binds", "eV": {"r²SCAN+rVV10": -0.74, "optB88-vdW": -0.75, "rev-vdW-DF2": -0.6}, "agreement": "The slab's 3 methods with dispersion agree on the sign, and span 0.15 eV, or 20% of r²SCAN+rVV10's value."}, "held_by": "the charge that it has traded with the surface, with no bond or hydrogen bond, going by distances", "shortest_distances_Å": {"its Ru to an inhibitor's O": 3.32}, "height_of_its_Ru_above_the_undisturbed_layer's_highest_heavy_atom_Å": 3.0, "bader_charge_of_the_bound_molecule_e": -0.41, "notes": ["optB88-vdW's values are less sure, since the program warned of the bound precursor (density in vacuum).", "rev-vdW-DF2's values are less sure, since the program warned of the bound precursor (density in vacuum)."], "notes_on_the_results": {"doubts": ["The bound precursor is partly or wholly an ion, with no bond to the face or the layer. Such ions repel, so this binding holds only for about one to a cell, and doesn't show that they would fill the sites. No hybrid checked that transfer of charge, which semilocal functionals tend to overstate.", "The program warned of the electronic state or energy of the bound precursor (density in vacuum)."]}}, "reactions": [{"sort": "scission of its Ru–O bond", "equation": "RuO₄ → RuO₃* + O*"}, {"sort": "an attack at a C–H bond of the inhibitor's, whose carbon is bonded to S", "equation": "[CH₂O₃S]H* + RuO₄ → [CH₂O₃S]ORuO₂(OH)*", "outcome": "DFT converged a saddle. On the way in between the inhibitors, the potential found no hump that lay above both its own top of the reaction and a level 1.1 eV under the gas.", "doubts": ["Some of these results are doubtful; see the notes after them."], "values": [{"quantity": "energy of the saddle, from the layer and the gas apart", "eV": {"r²SCAN+rVV10": 0.9, "optB88-vdW": 0.89, "rev-vdW-DF2": 0.99}, "agreement": "The slab's 3 methods with dispersion agree on the sign, and span 0.10 eV, or 11% of r²SCAN+rVV10's value."}, {"quantity": "barrier, from the bound precursor to the saddle", "eV": {"r²SCAN+rVV10": 1.64, "optB88-vdW": 1.64, "rev-vdW-DF2": 1.59}, "agreement": "The slab's 3 methods with dispersion span 0.05 eV, or 3% of r²SCAN+rVV10's value."}, {"quantity": "reaction energy with all the products on the surface, from the layer and the gas apart", "eV": {"r²SCAN+rVV10": -0.96, "optB88-vdW": -0.78, "rev-vdW-DF2": -0.64}, "agreement": "The slab's 3 methods with dispersion agree on the sign, and span 0.32 eV, or 33% of r²SCAN+rVV10's value."}], "notes": ["optB88-vdW's values are less sure, since the program warned of the reaction's top (density in vacuum).", "rev-vdW-DF2's values are less sure, since the program warned of the reaction's top (density in vacuum)."], "states": [{"state": "the reaction's top", "energy_eV": 0.9, "lengths_Å": {"H167–O242": 1.06, "C161–O243": 2.2, "C161–H167": 1.62}, "height_of_its_Ru_above_the_undisturbed_layer's_highest_heavy_atom_Å": 2.9, "bonded_neighbours_Å": {"C161": "H166 1.08, H168 1.09, S162 1.73", "H167": "O242 1.06", "O242": "H167 1.06, Ru241 1.81", "O243": "Ru241 1.73"}, "bader_charges_e": {"C161": -0.25, "H167": 0.51, "O242": -0.89, "O243": -0.65}, "moments_muB": {"cell": 0.42, "C161": -0.05, "H167": 0.0, "O242": 0.01, "O243": 0.03}, "work_function_eV": 5.02, "dipole_e_Å": -2.52}, {"state": "the products on the surface", "energy_eV": -0.96, "lengths_Å": {"H167–O242": 0.97, "C161–O243": 1.38, "C161–H167": 2.48}, "height_of_its_Ru_above_the_undisturbed_layer's_highest_heavy_atom_Å": 2.7, "bonded_neighbours_Å": {"C161": "H168 1.09, H166 1.09, O243 1.38, S162 1.82", "H167": "O242 0.97", "O242": "H167 0.97, Ru241 1.89", "O243": "C161 1.38, Ru241 1.91"}, "bader_charges_e": {"C161": 0.48, "H167": 0.58, "O242": -0.99, "O243": -0.99}, "work_function_eV": 4.85, "dipole_e_Å": -2.35}], "positions_Å": {"the reaction's top": "C161 1.78 6.32 16.40; S162 1.26 7.49 15.24; H166 0.99 5.60 16.55; H167 2.65 7.23 17.43; H168 2.74 5.88 16.16; Ru241 1.49 8.06 19.22; O242 2.97 7.89 18.19; O243 0.67 6.93 18.20; O244 1.74 7.46 20.78; O245 0.85 9.63 19.09"}, "notes_on_the_results": {"doubts": ["Its saddle wasn't followed down to the reactants and the products.", "The program warned of the electronic state or energy of the reaction's top (density in vacuum)."]}}], "rates": {"celsius": [150, 250, 350], "gas_pressure_Pa": 10, "log10_collisions_with_a_site_per_second": [4.3, 4.3, 4.2], "the_whole_molecule": {"vibrations": "estimated", "entropy_of_adsorption_J_per_mol_K_at_250_C_and_1_bar": -141, "desorption": {"log10_prefactor_per_second_at_250_C": 15.4, "arrhenius_activation_energy_eV_at_250_C": {"r²SCAN+rVV10": 0.63, "rev-vdW-DF2": 0.48, "optB88-vdW": 0.64}, "log10_rate_constant_per_second": {"r²SCAN+rVV10": [7.9, 9.3, 10.3], "rev-vdW-DF2": [9.6, 10.7, 11.5], "optB88-vdW": [7.8, 9.2, 10.2], "spread": [1.8, 1.5, 1.3]}}, "log10_share_of_sites_taken_if_it_did_not_react": {"r²SCAN+rVV10": [-3.6, -5.1, -6.1], "rev-vdW-DF2": [-5.3, -6.5, -7.3], "optB88-vdW": [-3.5, -5.0, -6.0], "spread": [1.8, 1.5, 1.3]}}, "reactions": [{"equation": "RuO₄ → RuO₃* + O*"}, {"equation": "[CH₂O₃S]H* + RuO₄ → [CH₂O₃S]ORuO₂(OH)*, where the inhibitor's group is in square brackets", "vibrations": "estimated", "over_its_transition_state_from_the_bound_molecule": {"log10_prefactor_per_second_at_250_C": 10.8, "arrhenius_activation_energy_eV_at_250_C": {"r²SCAN+rVV10": 1.6, "rev-vdW-DF2": 1.55, "optB88-vdW": 1.6}, "log10_rate_constant_per_second": {"r²SCAN+rVV10": [-8.3, -4.6, -2.1], "rev-vdW-DF2": [-7.7, -4.1, -1.7], "optB88-vdW": [-8.3, -4.6, -2.1], "spread": [0.6, 0.5, 0.4]}}, "log10_reverse_rate_constant_per_second": {"r²SCAN+rVV10": [-9.4, -5.1, -2.2], "rev-vdW-DF2": [-6.8, -3.0, -0.4], "optB88-vdW": [-7.2, -3.3, -0.7], "spread": [2.6, 2.1, 1.8]}, "log10_chance_that_a_colliding_molecule_reacts_before_it_leaves": {"r²SCAN+rVV10": [-16.1, -14.0, -12.4], "rev-vdW-DF2": [-17.3, -14.9, -13.4], "optB88-vdW": [-16.0, -13.9, -12.4], "spread": [1.3, 1.0, 1.0]}, "log10_rate_per_site_per_second_if_it_were_the_only_reaction": {"r²SCAN+rVV10": [-11.8, -9.7, -8.2], "rev-vdW-DF2": [-13.0, -10.6, -9.1], "optB88-vdW": [-11.7, -9.6, -8.2], "spread": [1.3, 1.0, 0.9]}}]}}, "on_the_layer_with_one_molecule_missing": {"the_layer_alone": {"room_above_the_roomiest_site_Å": 2.6, "work_function_eV": 3.99, "dipole_e_Å": -1.49}, "binding": {"value": {"quantity": "adsorption energy of the whole precursor, which is negative where it binds", "eV": {"r²SCAN+rVV10": -4.67, "optB88-vdW": -4.09, "rev-vdW-DF2": -3.66}, "agreement": "The slab's 3 methods with dispersion agree on the sign, and span 1.01 eV, or 22% of r²SCAN+rVV10's value."}, "held_by": "bonding of its O to the face's Ti", "shortest_distances_Å": {"its O to the face's Ti": 1.75}, "height_of_its_Ru_above_the_undisturbed_layer's_highest_heavy_atom_Å": -0.7, "bader_charge_of_the_bound_molecule_e": -1.44}, "reactions": [{"sort": "scission of its Ru–O bond", "equation": "RuO₄ → RuO₃* + O*", "outcome": "Its products lie above any top that was found, so it rises to them.", "values": [{"quantity": "reaction energy with all the products on the surface, from the layer and the gas apart", "eV": {"r²SCAN+rVV10": -3.01, "optB88-vdW": -2.59, "rev-vdW-DF2": -2.09}, "agreement": "The slab's 3 methods with dispersion agree on the sign, and span 0.92 eV, or 31% of r²SCAN+rVV10's value."}], "states": [{"state": "the products on the surface", "energy_eV": -3.01, "lengths_Å": {"Ru233–O235": 3.43, "O235–Ti123": 1.74}, "height_of_its_Ru_above_the_undisturbed_layer's_highest_heavy_atom_Å": -0.4, "bonded_neighbours_Å": {"Ti123": "O235 1.74, N155 2.13, N158 2.13, N156 2.21, N159 2.21, N103 2.29", "Ru233": "O236 1.66, O234 1.69, O237 1.92", "O235": "Ti123 1.74, Ti124 2.06"}, "bader_charges_e": {"Ti123": 2.02, "Ru233": 1.62, "O235": -0.98}, "work_function_eV": 4.4, "dipole_e_Å": -1.92}], "positions_Å": {"the products on the surface": "N103 12.02 9.35 10.26; Ti123 12.02 9.36 12.55; Ti124 14.45 10.57 12.80; Ti137 9.36 8.02 12.64; N155 10.03 10.05 12.31; N156 12.69 11.43 12.16; N158 11.38 7.34 12.30; N159 14.08 8.65 12.17; Ru233 10.55 8.41 15.99; O234 10.16 9.95 16.58; O235 12.93 9.82 13.96; O236 11.49 7.17 16.56; O237 9.57 8.11 14.35"}}], "not_searched": ["No further reaction was searched, since in the learned potential the precursor reacts freely with the face itself."], "note_on_the_rates": "The bound precursor hardly leaves at these temperatures, so its metal is taken up however slowly it then reacts.", "rates": {"celsius": [150, 250, 350], "gas_pressure_Pa": 10, "log10_collisions_with_a_site_per_second": [4.3, 4.3, 4.2], "the_whole_molecule": {"vibrations": "estimated", "entropy_of_adsorption_J_per_mol_K_at_250_C_and_1_bar": -168, "desorption": {"log10_prefactor_per_second_at_250_C": 16.8, "arrhenius_activation_energy_eV_at_250_C": {"r²SCAN+rVV10": 4.59, "rev-vdW-DF2": 3.57, "optB88-vdW": 4.01}, "log10_rate_constant_per_second": {"r²SCAN+rVV10": [-37.8, -27.4, -20.3], "rev-vdW-DF2": [-25.8, -17.6, -12.1], "optB88-vdW": [-30.9, -21.8, -15.6], "spread": [12.0, 9.8, 8.2]}}, "log10_share_of_sites_taken_if_it_did_not_react": {"r²SCAN+rVV10": [0.0, 0.0, 0.0], "rev-vdW-DF2": [0.0, 0.0, 0.0], "optB88-vdW": [0.0, 0.0, 0.0], "spread": [0.0, 0.0, 0.0]}}, "reactions": [{"equation": "RuO₄ → RuO₃* + O*", "note": "Its energy rises all the way to its products, with no transition state. By r²SCAN+rVV10 at 150 °C its product mostly falls back, so its rate rests on the assumed further step, and would be higher if that is quicker.", "vibrations": "from the clean face and estimated", "log10_rate_of_first_reaching_its_product_per_site_per_second": {"r²SCAN+rVV10": [-6.9, -3.0, -0.4], "rev-vdW-DF2": [-5.8, -2.1, 0.4], "optB88-vdW": [-5.0, -1.5, 0.9], "spread": [1.9, 1.5, 1.3]}, "log10_rate_per_site_per_second": {"r²SCAN+rVV10": [-19.9, -16.1, -13.5], "rev-vdW-DF2": [-18.7, -15.1, -12.7], "optB88-vdW": [-17.9, -14.5, -12.2], "spread": [2.0, 1.6, 1.3]}}]}}, "run_times": ["annealing of the layer with the learned potential PET-MAD and D3(BJ), 2 runs (232 to 240 atoms): 387 to 442 s each on 16 vCPUs (AMD EPYC, Intel Xeon).", "search for the precursor's poses on the layer with the learned potential PET-MAD and D3(BJ), 2 runs (237 to 245 atoms): 625 to 1,245 s each on 16 vCPUs (AMD EPYC, Intel Xeon).", "search for the precursor's reaction in the layer with the learned potential PET-MAD and D3(BJ), 3 runs (237 to 245 atoms): 1,517 to 3,079 s each on 16 vCPUs (AMD EPYC, Intel Xeon).", "r²SCAN+rVV10 relaxation of a molecule in the DFT code, with the learned potential PET-MAD choosing the steps (5 atoms): 27 s on 8 vCPUs (AMD EPYC).", "r²SCAN+rVV10 single point of a molecule in the DFT code, with a search for lower electronic states (5 atoms): 35 s on 8 vCPUs (AMD EPYC).", "r²SCAN+rVV10 relaxation, with the learned potential PET-MAD choosing the steps, 8 runs (232 to 245 atoms): 99 to 1,618 s each on 16 vCPUs (AMD EPYC, Intel Xeon).", "anneals by molecular dynamics, and relaxations with a learned potential, and not DFT, 6 runs (237 to 245 atoms): 160 to 238 s each on one shared H100.", "r²SCAN+rVV10 single point, with a search for lower electronic states, 7 runs (232 to 245 atoms): 1,231 to 7,084 s each on 16 vCPUs (AMD EPYC, Intel Xeon).", "r²SCAN+rVV10 held relaxation, with the learned potential PET-MAD choosing the steps (245 atoms): 424 s on 16 vCPUs (AMD EPYC).", "a run of the DFT code that needed more memory, 3 runs (237 to 245 atoms): 768 to 1,445 s each on 16 vCPUs (AMD EPYC, Intel Xeon).", "r²SCAN+rVV10 single point, with a search for lower electronic states, 3 runs (237 to 245 atoms): 575 to 4,065 s each on 32 vCPUs (AMD EPYC, Intel Xeon).", "r²SCAN+rVV10 search for a saddle in the DFT code, with the learned potential PET-MAD choosing the steps, 2 runs (237 to 245 atoms): 1,004 to 4,375 s each on 16 vCPUs (AMD EPYC, Intel Xeon).", "rev-vdW-DF2 single point, with a search for lower electronic states, 4 runs (232 to 245 atoms): 595 to 1,719 s each on 16 vCPUs (AMD EPYC, Intel Xeon).", "optB88-vdW single point, with a search for lower electronic states, 5 runs (232 to 245 atoms): 677 to 3,172 s each on 16 vCPUs (AMD EPYC, Intel Xeon).", "rev-vdW-DF2 single point of a molecule in the DFT code, with a search for lower electronic states (5 atoms): 14 s on 8 vCPUs (AMD EPYC).", "optB88-vdW single point of a molecule in the DFT code, with a search for lower electronic states (5 atoms): 13 s on 8 vCPUs (AMD EPYC).", "rev-vdW-DF2 single point, with a search for lower electronic states, 5 runs (237 to 245 atoms): 474 to 1,137 s each on 32 vCPUs (AMD EPYC, Intel Xeon).", "optB88-vdW single point, with a search for lower electronic states, 4 runs (237 to 245 atoms): 418 to 2,583 s each on 32 vCPUs (AMD EPYC, Intel Xeon).", "r²SCAN+rVV10 relaxation, with the learned potential PET-MAD choosing the steps (237 atoms): 1,877 s on 32 vCPUs (Intel Xeon)."]}